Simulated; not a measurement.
{"series": "XPS lines: Interstitial H at the interface, for amorphous HfO₂ between electrodes, by the electrode", "what_changes": "the electrode. The atom with the hole differs too, as each member says", "about": "These values are gathered from the members' own records, and the series may have further members that aren't given here. A pair of members is compared in the methods that have both. The methods disagree on it if two put it in opposite orders, each by more than any stated margin, and it's otherwise too close to tell if one is within that margin. Signs are counted likewise. A percentage is null where the mean size is within the margin. Agreement between methods doesn't show that they're right.", "quantities": [{"quantity": "the change that the defect makes in an atom's O 1s binding energy, in eV", "methods_and_checks": ["XPS binding energies by ΔSCF in VASP 6.6.1, with plane waves to 420 eV and PAW potentials, in the meta-GGA r²SCAN, the meta-GGA LAK and the GGA PBEsol, each self-consistent. A binding energy is the total energy with one core electron taken from one atom, less the ground state's, with the atoms held. The valence electrons relax about the hole. The hole is spherical and has no spin, and the other core electrons are frozen, so there are no multiplets, spin–orbit splittings, satellites or widths. The structures were relaxed beforehand in our DFT code's r²SCAN. The runs have the one k-point (¼, ¼, 0), 0.2 eV of Gaussian smearing and no spin. The electron goes to the Fermi level, so the cell stays neutral. The hole's periodic images are removed by this study's own model of a Gaussian charge between grounded plates, with the oxide's calculated optical permittivity. The metal's electrons screen the hole, partly on its own atom, whose gain is counted in the bands within about 1 eV of the Fermi level. Holes are made only in the metal and within about 5.5 Å of it, since in so small a cell a further one and its images can pull the oxide's conduction band down to the Fermi level. The defect has the lowest form that a search found near its site, from starts that were built by rule or proposed by learned potentials. It's named as it was built, and its bonds show what it became. Only a few of the added and near atoms have a hole. Most near ones were picked for a bond to an added atom or for the largest change of their potential in our DFT code, so they aren't typical. The Fermi level sets its charge. Its own images are removed by that model too, with the static permittivity and a charge that is fitted to the far atoms' levels. Each binding energy is calculated as a difference from the same line in a gas, and put on an absolute scale by the measured O 1s at 539.9 eV in H₂O (as given in Huang, J. Chem. Theory Comput., 20, 7990, 2024). A shift uses no measured value. Against measurements, this study's HSE06 values (r²SCAN's at metals) were off on average by 0.32 eV (28.4%) in 55 shifts of atoms at interfaces or defects (with the right sign in 50 of the 51 of 0.3 eV or more), 0.33 eV (12.1%) in 16 shifts between layers (with the right sign in 16 of the 16 of 0.3 eV or more) and 0.42 eV (42% of a typical shift of 1 eV) in 38 lines counted from another element's or from a metal's Fermi level. Our marks are 25% with nine right signs in ten for each of the first two groups, and 0.5 eV for the third. By those, the first misses. Without GeO₂'s values, whose miss led us to change Ge's PAW file, the first group was 0.29 eV (26.6%) off, and the first misses. 49 more measured values have no calculated one. A measured peak's assignment to a bonding is itself often inferred, and some were measured on another shell, as Ga's and Ge's 3d. Of the shifts in the first two groups, O's 12 were 0.50 eV (32.1%) off. As a test of the frozen core, HSE06's shifts between gas molecules were set against all-electron ΔSCF in PySCF: O 1s was, on average over 15 shifts, 0.02 eV (1%) off. Each value is one atom's, in one small model, and atoms of one bonding differ by a few tenths of an eV in a glass. The core is frozen but for the hole."], "members": [{"member": "TaN(001) with 4.8 more O per nm²: interstitial H, 1.8 Å into the amorphous HfO₂ from the electrode's outer plane at interface 1: O243, 2.2 Å from the defect's centre, with bonds to two Hf and one Ta", "r²SCAN": -0.32, "LAK": -0.34, "PBEsol": -0.28}, {"member": "TiN(001) with 5.2 more O per nm²: interstitial H, 2.4 Å into the amorphous HfO₂ from the electrode's outer plane at interface 1: O287, bonded to the added H, with bonds to one H, one Hf and one Ti", "r²SCAN": 1.75, "LAK": 1.87, "PBEsol": 1.55}, {"member": "TiN(001): interstitial H, 1.6 Å into the amorphous HfO₂ from the electrode's outer plane at interface 1: O144, 2.0 Å from the defect's centre, with bonds to three Hf", "note": "With the defect, O144 lies 1.4 Å from its own site in the clean stack; 13 bonds beyond the defect's own atoms have formed or broken, so the changes include a rearrangement of the stack.", "r²SCAN": -0.08, "LAK": -0.09, "PBEsol": -0.07}, {"member": "Ti₃AlC(001): interstitial H, 0.9 Å outside the electrode's outer plane at interface 1: O185, 2.4 Å from the defect's centre, with bonds to two Hf and one Ti", "r²SCAN": -0.18, "LAK": -0.19, "PBEsol": -0.15}, {"member": "W(110) with 6.2 more O per nm²: interstitial H, 1.2 Å outside the electrode's outer plane at interface 1: O134, 2.9 Å from the defect's centre, with bonds to two Hf and two W", "r²SCAN": -0.21, "LAK": -0.2, "PBEsol": -0.24}], "agreement": {"margin": 0.1, "all methods": {"on_each_member's_sign": {"agree": 4, "disagree": 0, "too_close_to_tell": 1}, "on_each_pair's_order": {"agree": 7, "disagree": 0, "too_close_to_tell": 3}}, "LAK against r²SCAN": {"on_each_member's_sign": {"agree": 4, "disagree": 0, "too_close_to_tell": 1}, "on_each_pair's_order": {"agree": 8, "disagree": 0, "too_close_to_tell": 2}, "mean_difference": 0.018, "mean_absolute_difference_as_percent_of_the_mean_size": 6.7, "mean_absolute_difference_in_changes_between_members_as_percent_of_their_mean_size": 7.0}, "PBEsol against r²SCAN": {"on_each_member's_sign": {"agree": 4, "disagree": 0, "too_close_to_tell": 1}, "on_each_pair's_order": {"agree": 7, "disagree": 0, "too_close_to_tell": 3}, "mean_difference": -0.03, "mean_absolute_difference_as_percent_of_the_mean_size": 12.2, "mean_absolute_difference_in_changes_between_members_as_percent_of_their_mean_size": 12.6}}}, {"quantity": "the change that the defect makes in an atom's Ti 2p binding energy, in eV", "methods_and_checks": ["XPS binding energies by ΔSCF in VASP 6.6.1, with plane waves to 420 eV and PAW potentials, in the meta-GGA r²SCAN, the meta-GGA LAK and the GGA PBEsol, each self-consistent. A binding energy is the total energy with one core electron taken from one atom, less the ground state's, with the atoms held. The valence electrons relax about the hole. The hole is spherical and has no spin, and the other core electrons are frozen, so there are no multiplets, spin–orbit splittings, satellites or widths. The structures were relaxed beforehand in our DFT code's r²SCAN. The runs have the one k-point (¼, ¼, 0), 0.2 eV of Gaussian smearing and no spin. The electron goes to the Fermi level, so the cell stays neutral. The hole's periodic images are removed by this study's own model of a Gaussian charge between grounded plates, with the oxide's calculated optical permittivity. The metal's electrons screen the hole, partly on its own atom, whose gain is counted in the bands within about 1 eV of the Fermi level. Holes are made only in the metal and within about 5.5 Å of it, since in so small a cell a further one and its images can pull the oxide's conduction band down to the Fermi level. The defect has the lowest form that a search found near its site, from starts that were built by rule or proposed by learned potentials. It's named as it was built, and its bonds show what it became. Only a few of the added and near atoms have a hole. Most near ones were picked for a bond to an added atom or for the largest change of their potential in our DFT code, so they aren't typical. The Fermi level sets its charge. Its own images are removed by that model too, with the static permittivity and a charge that is fitted to the far atoms' levels. Each binding energy is calculated as a difference from the same line in a gas, and put on an absolute scale by the measured Ti 2p₃/₂ at 465.4 eV in TiCl₄ (as given in Kahk, Faraday Discuss., 236, 364, 2022). A shift uses no measured value. Against measurements, this study's HSE06 values (r²SCAN's at metals) were off on average by 0.32 eV (28.4%) in 55 shifts of atoms at interfaces or defects (with the right sign in 50 of the 51 of 0.3 eV or more), 0.33 eV (12.1%) in 16 shifts between layers (with the right sign in 16 of the 16 of 0.3 eV or more) and 0.42 eV (42% of a typical shift of 1 eV) in 38 lines counted from another element's or from a metal's Fermi level. Our marks are 25% with nine right signs in ten for each of the first two groups, and 0.5 eV for the third. By those, the first misses. Without GeO₂'s values, whose miss led us to change Ge's PAW file, the first group was 0.29 eV (26.6%) off, and the first misses. 49 more measured values have no calculated one. A measured peak's assignment to a bonding is itself often inferred, and some were measured on another shell, as Ga's and Ge's 3d. As a test of the frozen core, HSE06's shifts between gas molecules were set against all-electron ΔSCF in PySCF: Ti 2p was, in one shift, 0.29 eV (7%) too large. Each value is one atom's, in one small model, and atoms of one bonding differ by a few tenths of an eV in a glass. The core is frozen but for the hole."], "members": [{"member": "TiN(001) with 5.2 more O per nm²: interstitial H, 2.4 Å into the amorphous HfO₂ from the electrode's outer plane at interface 1: Ti129, 2.5 Å from the defect's centre, with bonds to five N and one O", "r²SCAN": 0.01, "LAK": 0.02, "PBEsol": 0.0}, {"member": "TiN(001): interstitial H, 1.6 Å into the amorphous HfO₂ from the electrode's outer plane at interface 1: Ti125, bonded to the added H, with bonds to five N and one H", "note": "With the defect, O144 lies 1.4 Å from its own site in the clean stack; 13 bonds beyond the defect's own atoms have formed or broken, so the changes include a rearrangement of the stack.", "r²SCAN": -0.27, "LAK": -0.26, "PBEsol": -0.29}, {"member": "Ti₃AlC(001): interstitial H, 0.9 Å outside the electrode's outer plane at interface 1: Ti84, bonded to the added H, with bonds to three Al, one C, one H and one O", "r²SCAN": -0.05, "LAK": -0.06, "PBEsol": -0.04}, {"member": "Ti₃AlC(001): interstitial H, 0.9 Å outside the electrode's outer plane at interface 1: Ti90, bonded to the added H, with bonds to three Al, one C, one H and one O", "r²SCAN": 0.15, "LAK": 0.16, "PBEsol": 0.13}], "agreement": {"margin": 0.1, "all methods": {"on_each_member's_sign": {"agree": 2, "disagree": 0, "too_close_to_tell": 2}, "on_each_pair's_order": {"agree": 5, "disagree": 0, "too_close_to_tell": 1}}, "LAK against r²SCAN": {"on_each_member's_sign": {"agree": 2, "disagree": 0, "too_close_to_tell": 2}, "on_each_pair's_order": {"agree": 5, "disagree": 0, "too_close_to_tell": 1}, "mean_difference": 0.005, "mean_absolute_difference_as_percent_of_the_mean_size": 8.3, "mean_absolute_difference_in_changes_between_members_as_percent_of_their_mean_size": 4.5}, "PBEsol against r²SCAN": {"on_each_member's_sign": {"agree": 2, "disagree": 0, "too_close_to_tell": 2}, "on_each_pair's_order": {"agree": 5, "disagree": 0, "too_close_to_tell": 1}, "mean_difference": -0.01, "mean_absolute_difference_as_percent_of_the_mean_size": 12.5, "mean_absolute_difference_in_changes_between_members_as_percent_of_their_mean_size": 7.6}}}]}